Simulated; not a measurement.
{"formula": "C26H31N3O6", "space_group": "P1", "property": "band gap", "method": {"name": "HSE06, without phonons or spin–orbit coupling, but for the values that name the coupling", "program": "dft", "known_error": ""}, "notes": ["Coordinates of k are in the reciprocal axes of the conventional cell."], "caution": "The crystal's structure or ground state is in some doubt; see the notes after the results.", "structure": {"cell": {"a": 8.76, "b": 9.146, "c": 9.341, "alpha": 109.93, "beta": 109.77, "gamma": 106.42}, "sites": [["C", "1a", 0, 0, 0], ["C", "1a", -0.0091, 0.1745, 0.5763], ["C", "1a", 0.0181, 0.1161, 0.6983], ["C", "1a", 0.1011, 0.1815, 0.4985], ["C", "1a", 0.1524, 0.5284, 0.959], ["C", "1a", 0.1601, 0.0717, 0.7453], ["C", "1a", 0.24, 0.1333, 0.5432], ["C", "1a", 0.2714, 0.081, 0.6692], ["C", "1a", 0.3411, 0.8982, 0.0251], ["C", "1a", 0.4082, 0.6753, 0.8468], ["C", "1a", 0.4204, 0.7704, 0.0218], ["C", "1a", 0.401, 0.5356, 0.4332], ["C", "1a", 0.4421, 0.7032, 0.4582], ["C", "1a", 0.5324, 0.5034, 0.5348], ["C", "1a", 0.6133, 0.8645, 0.1704], ["C", "1a", 0.6216, 0.4305, 0.1186], ["C", "1a", 0.6119, 0.8365, 0.5911], ["C", "1a", 0.6922, 0.0195, 0.639], ["C", "1a", 0.7018, 0.6359, 0.6696], ["C", "1a", 0.7368, 0.8054, 0.7021], ["C", "1a", 0.8134, 0.4693, 0.237], ["C", "1a", 0.8184, 0.3684, 0.3364], ["C", "1a", 0.8389, 0.2736, 1.0011], ["C", "1a", 0.8949, 0.0999, 0.7809], ["C", "1a", 0.9305, 0.6628, 0.3615], ["C", "1a", 0.9519, 0.8633, 0.0528], ["H", "1a", 0.0045, 0.771, 0.0113], ["H", "1a", 0.016, 0.9295, 0.1939], ["H", "1a", 0.0691, 0.6892, 0.4421], ["H", "1a", 0.0775, 0.2228, 0.4005], ["H", "1a", 0.1849, 0.0304, 0.8427], ["H", "1a", 0.2169, 0.3836, 0.0802], ["H", "1a", 0.2051, 0.8351, 0.9155], ["H", "1a", 0.2677, 0.605, 0.7429], ["H", "1a", 0.3234, 0.1347, 0.48], ["H", "1a", 0.2698, 0.4278, 0.3333], ["H", "1a", 0.3373, 0.9558, 0.1464], ["H", "1a", 0.3824, 0.0476, 0.7083], ["H", "1a", 0.3468, 0.7314, 0.376], ["H", "1a", 0.429, 1.0029, 0.0165], ["H", "1a", 0.4639, 0.5824, 0.8454], ["H", "1a", 0.4855, 0.77, 0.8206], ["H", "1a", 0.5026, 0.3707, 0.5082], ["H", "1a", 0.5313, 0.2916, 0.0422], ["H", "1a", 0.569, 0.4937, 0.1985], ["H", "1a", 0.616, 0.9332, 0.293], ["H", "1a", 0.622, 0.483, 0.0297], ["H", "1a", 0.6693, 0.7737, 0.1792], ["H", "1a", 0.6984, 0.9594, 0.15], ["H", "1a", 0.7465, 0.2285, 0.2492], ["H", "1a", 0.754, 0.4014, 0.4161], ["H", "1a", 0.8005, 0.6047, 0.7429], ["H", "1a", 0.8059, 0.7895, -0.0033], ["H", "1a", 0.8751, 0.7081, 0.4467], ["H", "1a", 0.884, 0.2136, 0.5426], ["H", "1a", 0.9349, 0.7368, 0.2916], ["H", "1a", 0.9588, 0.4052, 0.4235], ["O", "1a", 0.0399, 0.54, 0.8498], ["O", "1a", 0.1314, 0.1439, 0.1028], ["O", "1a", 0.3289, 0.6404, 0.0628], ["O", "1a", 0.6269, 0.0991, 0.579], ["O", "1a", 0.7003, 0.1456, 0.9484], ["O", "1a", 0.9086, 0.4306, 0.1343], ["N", "1a", 0.1168, 0.3971, 1.0001], ["N", "1a", 0.8914, 0.9618, 0.8335], ["N", "1a", 0.9448, 0.267, 0.9194]], "relaxed_in": "r²SCAN+rVV10", "starting_structure": "a measured one from the Crystallography Open Database"}, "values": {"band_gap_eV": 3.92, "gap_type": "indirect", "valence_top_at": "zone-boundary point k = (0.5, 0, −0.5)", "conduction_bottom_at": "zone-boundary point k = (0.5, 0.5, −0.5)", "least_direct_gap_eV": 3.97, "least_direct_gap_at": "zone-boundary point k = (0.5, 0.5, −0.5)", "band_gap_with_spin_orbit_eV": 3.92}, "ground_state": {"method": "r²SCAN+rVV10", "program": "dft", "energy_above_hull_meV_per_atom": 176, "band_gap_eV": 3.04, "magnetic_order": "none"}, "notes_on_the_results": {"notes": ["Spin–orbit coupling doesn't change the gap in r²SCAN on this structure, and so is taken not to change HSE06's.", "The remaining notes are on the crystal's structure and ground state.", "The crystal's relaxation moved far from the starting structure.", "Its volume ends 6% smaller than in the measured structure from which it began. The calculation leaves out thermal and zero-point expansion."]}, "run_times": {"this_property": ["HSE06 single point with band energies (66 atoms, 12 k-points, bands at 5 k-points): 59 s on 32 vCPUs (Intel Xeon).", "r²SCAN single point, 2 runs (66 atoms): 13 s (3×3×3 k-mesh) and 30 s (80 k-points) on 16 vCPUs (AMD EPYC).", "r²SCAN single point with band energies, 3 runs (66 atoms, 3×3×3 k-mesh): from 22 s (bands at 30 k-points) to 65 s (bands at 60 k-points) on 16 vCPUs, summing to 2.0 min.", "r²SCAN+SOC single point with band energies (66 atoms, 3×3×3 k-mesh, with a search for the band edges over many further k-points): 2.0 min on 16 vCPUs (AMD EPYC).", "Together these used 1.8 vCPU-hours.", "Of these, the runs added for a study of the band edges with spin–orbit coupling (methods run: r²SCAN, r²SCAN+SOC) used 77 vCPU-minutes.", "A calculation may also rest on runs that weren't added for it."]}}